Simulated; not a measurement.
{"formula": "Li6U2ZrN6", "space_group": "P-31m", "property": "Bader charges", "method": {"name": "r²SCAN, with Bader's analysis of the density", "program": "our DFT code", "known_error": "In our tests on over 100 crystals, our DFT code's and VASP's mean charges of an element differed by 0.01 e in the median, and by about 0.3 e at most, in perchlorates, where our DFT code's match a calculation with all the electrons."}, "notes": ["A Bader charge is not an oxidation state: in a salt it's usually smaller, and in an alloy it also counts how the atoms share the space.", "Our own script averages the atoms' charges, and gives any maximum of the density on a bond between two like atoms of a non-metal or metalloid to those atoms.", "Electrons between the atoms, as in an electride, count as an atom's unless the density has a maximum there.", "The values leave out spin–orbit coupling.", "The remaining notes are on the crystal's structure and ground state.", "A partly filled 5f shell has several states in r²SCAN, and a calculation can end in one that is up to 0.1 eV per atom above the lowest, with another gap and another ranking of the magnetic orders. In our tests, r²SCAN's volumes for metals with moments on uranium ran from 4% too small to 7% too large. In our tests against measurement, r²SCAN bound U₂N₃ too strongly, by 0.12 to 0.15 eV per atom, though it had UN's formation energy right.", "DFT can miss strong correlation in the 5f bands of uranium, so the real states at the Fermi level may be quite different.", "r²SCAN can give a metal moments that are too large, or that the real one lacks, and can choose the wrong order."], "caution": "The crystal's structure or ground state is in some doubt; see the notes after the results.", "values": {"mean_charges_e": {"Li": 0.85, "U": 2.11, "Zr": 2.21, "N": -1.93}, "mean_basin_volumes_Å3": {"Li": 3.1, "U": 17.1, "Zr": 11.6, "N": 17.2}}, "structure": {"cell": {"a": 5.955, "c": 5.457}, "sites": [["Li", "6k", 0.327, 0, 0.3917], ["U", "2c", "1/3", "2/3", 0], ["Zr", "1a", 0, 0, 0], ["N", "6k", 0.3267, 0, 0.7748]], "relaxed_in": "r²SCAN", "starting_structure": "a calculated one, made by putting other elements into a structure from the Materials Project or the Crystallography Open Database and relaxing it with the learned potential PET-OMat"}, "ground_state": {"method": "r²SCAN", "program": "our DFT code", "energy_above_hull_meV_per_atom": 33, "magnetic_order": "antiferromagnetic"}, "notes_on_the_results": {"notes": ["The remaining notes are on the crystal's structure and ground state.", "The ground state's moments on uranium are the spins alone, without the orbital moments that spin–orbit coupling brings. The real moments on uranium, and their order, may be quite different, and in many such metals they vanish."]}, "run_times": {"this_property": ["Our DFT code, r²SCAN single point with Bader charges (30 atoms, 324 k-points, spin-polarised): 41 s on 16 vCPUs (Intel Xeon)."]}}